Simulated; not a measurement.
{"material": "amorphous Hf₀.₆P₀.₄O₂.₂ on Si", "family": "amorphous insulators on silicon, germanium and other cubic channels", "design": {"channel": "Si", "host": "Hf", "guest": "P", "share": 0.4, "nitrogen": 0}, "what": "one periodic stack of amorphous Hf₀.₆P₀.₄O₂.₂ and Si(001), with two interfaces", "formula": "Hf21O93P14Si88", "method": "A stack is periodic, with two abrupt interfaces on Si(001), and has no native oxide, interlayer, hydrogen or fixed charge. The insulator has just enough extra anions to take the electrons of the faces' cut bonds. The insulator was melted and quenched between the faces by the learned potential PET-MAD, with every mass set to 25 u, under restraints that keep the channel whole, its back bonds free of anions, the anions apart and the film unpolarised. Then r²SCAN relaxed it for up to about eight steps at one k-point, with the channel's inner planes held, and lined up the two sides by the potentials at their atoms. The insulator's edges are medians over 6 cells of the glass alone, which PET-MAD quenched and r²SCAN relaxed. They are from PBE0 with 1/ε∞ of exact exchange, in one snapshot of PET-MAD's zero-point and 300 K vibrations. The channel's edges are HSE06's at r²SCAN's lattice, with the valence edge raised as spin–orbit coupling raises r²SCAN's. The code is our DFT code, but for the channel's lattice and spin–orbit shift and the glass's ε∞, which are VASP's.", "check_against_measurements": {"summary": "This method failed its check, against internal photoemission from one group on 12 channels and photoemission from seven groups on silicon. Between channels, a change in the insulator's conduction edge over the channel's valence edge was 0.68 eV off (root mean square), where 0.5 was allowed and predicting no change gives 0.70. A change of insulator was 0.69 eV off for electrons, against 0.64, and 0.87 for holes, against 0.92. Without silica, both were about twice as far off as predicting no change. Against internal photoemission, the conduction edges of insulators other than silica lay 0.5 eV too low on silicon, on average, and 0.5 eV too high on germanium. Barriers for holes were 0.7 eV too high on average, and Al₂O₃'s and HfO₂'s on silicon 0.9 to 2.3 eV too high. Nine of the alloy channels weren't compared, SiGe among them. The channel's gap, which the barrier for electrons subtracts, is unchecked, as are the density, the permittivity and the bonds.", "properties": {}}, "caveats": ["The potential feels no long-range field, and it sets where the ions near the interface end up, and so the interface's dipole. Melting eight pairs again in r²SCAN moved their mean barriers by up to 0.7 eV, and the standard errors leave that out.", "A stack has a gap if r²SCAN gives it over 0.3 eV at its one k-point. The others are averaged in, and the mean is unsound if they are the majority.", "By our own rule, a cell is partly crystallised if its cations' strongest Bragg peak is over half a perfect crystal's. Glassy ones have 0.15 to 0.4 of it, and some lie between.", "The hybrid's gaps of these glasses can miss those of real films by about 2 eV either way. Silica's is 9.9 eV against a measured 8.9 (Afanas'ev and Stesmans, 2000)."], "against_photoemission": "This very pair wasn't compared. In the check's HfO₂ on Si, the insulator's conduction edge over the channel's valence edge is 0.65 eV below the median of 3 series of measurements (whose values span 0.1 eV), and the barrier for holes is 1.12 eV above the median of 6 series of measurements (whose values span 0.6 eV). In the check's Hf₀.₇Si₀.₃O₂ on Si, the insulator's conduction edge over the channel's valence edge is 0.37 eV below the median of 2 series of measurements (whose values span 0.5 eV), and the barrier for holes is 1.20 eV above the median of 2 series of measurements (whose values span 0.6 eV). In the check's Hf₀.₉Si₀.₁O₂ on Si, the insulator's conduction edge over the channel's valence edge is 0.25 eV below one group's measured value, and the barrier for holes is 0.63 eV above one group's measured value. This design may miss by another amount.", "this_stack": {"electron_barrier_ev": 3.583, "hole_barrier_ev": 2.872, "r2scan_gap_at_one_k_point_ev": 0.067}, "mean_of_all_stacks": {"electron_barrier_ev": 2.097, "hole_barrier_ev": 4.358, "percent_with_a_gap": 60.0}, "partly_crystallised": false, "strongest_bragg_peak_of_the_cations": 0.261, "mean_atom_of_the_channel_faces": {"bonds_to_insulator_anions": 2.125, "bonds_to_insulator_cations": 0.0, "bonds_along_the_face": 0.0, "share_with_under_four_bonds": 0.0}, "largest_force_left_ev_angstrom": 0.321, "quench_ps": 13.8, "structure_from_learned_potential": {"lattice_angstrom": [[10.88, 0.0, 0.0], [0.0, 10.88, 0.0], [0.0, 0.0, 32.157]], "sites_fractional": [["Si", 0.0196, 0.0095, 0.425], ["Si", 0.2259, 0.217, 0.4222], ["Si", 0.9818, 0.4712, 0.4238], ["Si", 0.2862, 0.7691, 0.4272], ["Si", 0.466, 0.9977, 0.4184], ["Si", 0.793, 0.2531, 0.4185], ["Si", 0.5351, 0.4926, 0.4276], ["Si", 0.7458, 0.6949, 0.4346], ["Si", 0.1284, 0.3711, 0.3824], ["Si", 0.3571, 0.1223, 0.3743], ["Si", 0.1307, 0.8654, 0.384], ["Si", 0.3878, 0.6162, 0.3861], ["Si", 0.6342, 0.3609, 0.3808], ["Si", 0.8926, 0.1149, 0.3764], ["Si", 0.6154, 0.8902, 0.3806], ["Si", 0.8748, 0.6141, 0.3825], ["Si", 0.0059, 0.2532, 0.337], ["Si", 0.2397, 0.9897, 0.3362], ["Si", 0.9986, 0.747, 0.3411], ["Si", 0.2539, 0.5015, 0.3413], ["Si", 0.4978, 0.2471, 0.3385], ["Si", 0.7507, 0.002, 0.3376], ["Si", 0.5001, 0.7469, 0.3397], ["Si", 0.7488, 0.496, 0.3384], ["Si", 0.125, 0.125, 0.296], ["Si", 0.375, 0.375, 0.296], ["Si", 0.125, 0.625, 0.296], ["Si", 0.375, 0.875, 0.296], ["Si", 0.625, 0.125, 0.296], ["Si", 0.875, 0.375, 0.296], ["Si", 0.625, 0.625, 0.296], ["Si", 0.875, 0.875, 0.296], ["Si", 0.0, 0.0, 0.2537], ["Si", 0.25, 0.25, 0.2537], ["Si", 0.0, 0.5, 0.2537], ["Si", 0.25, 0.75, 0.2537], ["Si", 0.5, 0.0, 0.2537], ["Si", 0.75, 0.25, 0.2537], ["Si", 0.5, 0.5, 0.2537], ["Si", 0.75, 0.75, 0.2537], ["Si", 0.125, 0.375, 0.2115], ["Si", 0.375, 0.125, 0.2115], ["Si", 0.125, 0.875, 0.2115], ["Si", 0.375, 0.625, 0.2115], ["Si", 0.625, 0.375, 0.2115], ["Si", 0.875, 0.125, 0.2115], ["Si", 0.625, 0.875, 0.2115], ["Si", 0.875, 0.625, 0.2115], ["Si", 0.0, 0.25, 0.1692], ["Si", 0.25, 0.0, 0.1692], ["Si", 0.0, 0.75, 0.1692], ["Si", 0.25, 0.5, 0.1692], ["Si", 0.5, 0.25, 0.1692], ["Si", 0.75, 0.0, 0.1692], ["Si", 0.5, 0.75, 0.1692], ["Si", 0.75, 0.5, 0.1692], ["Si", 0.125, 0.125, 0.1269], ["Si", 0.375, 0.375, 0.1269], ["Si", 0.125, 0.625, 0.1269], ["Si", 0.375, 0.875, 0.1269], ["Si", 0.625, 0.125, 0.1269], ["Si", 0.875, 0.375, 0.1269], ["Si", 0.625, 0.625, 0.1269], ["Si", 0.875, 0.875, 0.1269], ["Si", 0.9987, 0.002, 0.0888], ["Si", 0.2477, 0.257, 0.0811], ["Si", 0.9968, 0.4981, 0.0838], ["Si", 0.2481, 0.7519, 0.0862], ["Si", 0.4994, 0.0062, 0.0795], ["Si", 0.7505, 0.2495, 0.0852], ["Si", 0.4876, 0.5096, 0.0841], ["Si", 0.7471, 0.7523, 0.085], ["Si", 0.1168, 0.3837, 0.0368], ["Si", 0.3723, 0.1378, 0.0352], ["Si", 0.1264, 0.8852, 0.0483], ["Si", 0.3478, 0.6267, 0.0372], ["Si", 0.6218, 0.3833, 0.0483], ["Si", 0.8823, 0.122, 0.046], ["Si", 0.6466, 0.8872, 0.039], ["Si", 0.8672, 0.6228, 0.0434], ["Si", 0.0095, 0.2283, 0.0008], ["Si", 0.2156, 0.0205, 0.9995], ["Si", 0.9958, 0.7608, 0.0104], ["Si", 0.1868, 0.5491, 0.9914], ["Si", 0.5059, 0.2819, 0.9986], ["Si", 0.8095, 0.9753, 0.9969], ["Si", 0.5552, 0.7614, 0.9909], ["Si", 0.722, 0.5151, 0.0012], ["P", 0.1658, 0.5261, 0.5835], ["O", 0.1443, 0.4109, 0.6093], ["P", 0.9057, 0.5676, 0.8398], ["O", 0.3489, 0.9663, 0.7669], ["O", 0.3117, 0.259, 0.4598], ["O", 0.7615, 0.0105, 0.5183], ["P", 0.2163, 0.5686, 0.7451], ["P", 0.3845, 0.5218, 0.8426], ["O", 0.4273, 0.4738, 0.8855], ["O", 0.605, 0.2013, 0.9729], ["O", 0.9031, 0.967, 0.8079], ["O", 0.0272, 0.6166, 0.8163], ["O", 0.4196, 0.4834, 0.6549], ["O", 0.9154, 0.303, 0.8141], ["O", 0.4096, 0.3971, 0.7263], ["Hf", 0.2366, 0.919, 0.8983], ["O", 0.1877, 0.3004, 0.855], ["O", 0.8054, 0.7208, 0.4792], ["O", 0.8932, 0.195, 0.5233], ["O", 0.7472, 0.1687, 0.8768], ["O", 0.9043, 0.8592, 0.9861], ["Hf", 0.518, 0.3401, 0.7733], ["O", 0.2173, 0.5898, 0.6981], ["O", 0.6583, 0.3181, 0.8214], ["O", 0.5471, 0.8409, 0.9477], ["O", 0.462, 0.6283, 0.8273], ["O", 0.0316, 0.1341, 0.8697], ["Hf", 0.1167, 0.6299, 0.5082], ["O", 0.6318, 0.6005, 0.4408], ["P", 0.5088, 0.7953, 0.9018], ["O", 0.6773, 0.9692, 0.7189], ["Hf", 0.9791, 0.1345, 0.8086], ["O", 0.7843, 0.0462, 0.9541], ["O", 0.9093, 0.2706, 0.9667], ["O", 0.7827, 0.1576, 0.6827], ["P", 0.8015, 0.8369, 0.6175], ["O", 0.5178, 0.0929, 0.4531], ["O", 0.9048, 0.1978, 0.7483], ["P", 0.7653, 0.1452, 0.5073], ["O", 0.5094, 0.4058, 0.4675], ["O", 0.2486, 0.5528, 0.8498], ["O", 0.0454, 0.5842, 0.5682], ["O", 0.2346, 0.8259, 0.6622], ["Hf", 0.5208, 0.6655, 0.7645], ["O", 0.4869, 0.008, 0.6747], ["O", 0.7278, 0.4396, 0.9569], ["O", 0.3957, 0.4107, 0.8133], ["O", 0.0068, 0.7517, 0.6959], ["O", 0.2414, 0.6187, 0.6091], ["O", 0.1193, 0.1189, 0.4373], ["O", 0.6215, 0.6237, 0.9826], ["O", 0.2393, 0.7072, 0.4693], ["O", 0.6158, 0.5085, 0.7703], ["O", 0.3797, 0.1435, 0.5306], ["Hf", 0.8756, 0.8524, 0.5125], ["O", 0.2383, 0.1094, 0.9006], ["O", 0.3048, 0.9652, 0.8384], ["O", 0.1525, 0.8529, 0.7901], ["O", 0.1538, 0.0814, 0.7913], ["P", 0.2717, 0.1063, 0.5582], ["O", 0.9311, 0.8936, 0.6257], ["O", 0.5667, 0.8333, 0.7892], ["Hf", 0.4754, 0.234, 0.488], ["O", 0.5457, 0.8915, 0.8706], ["P", 0.1433, 0.2045, 0.8874], ["P", 0.9092, 0.1524, 0.7028], ["O", 0.272, 0.198, 0.594], ["O", 0.6739, 0.0373, 0.8028], ["O", 0.0291, 0.5311, 0.4665], ["Hf", 0.8023, 0.3865, 0.7755], ["O", 0.2792, 0.3038, 0.6731], ["O", 0.3677, 0.784, 0.9023], ["O", 0.3015, 0.979, 0.5767], ["O", 0.6968, 0.8259, 0.4174], ["O", 0.4989, 0.1544, 0.7615], ["O", 0.6221, 0.3317, 0.8979], ["O", 0.2441, 0.9349, 0.9603], ["O", 0.6957, 0.9255, 0.6274], ["O", 0.9699, 0.5029, 0.8801], ["O", 0.4543, 0.804, 0.6321], ["O", 0.6524, 0.217, 0.5211], ["O", 0.9471, 0.954, 0.4638], ["Hf", 0.6043, 0.1442, 0.7075], ["O", 0.6755, 0.2951, 0.7396], ["Hf", 0.7547, 0.2224, 0.9391], ["O", 0.9596, 0.019, 0.7056], ["O", 0.4704, 0.7154, 0.7043], ["Hf", 0.3468, 0.6643, 0.6578], ["Hf", 0.501, 0.005, 0.8117], ["O", 0.4626, 0.4007, 0.97], ["P", 0.0311, 0.2344, 0.5443], ["O", 0.33, 0.6295, 0.7634], ["Hf", 0.1414, 0.4568, 0.8901], ["Hf", 0.5971, 0.8419, 0.6772], ["P", 0.6347, 0.2389, 0.8601], ["Hf", 0.739, 0.8952, 0.7723], ["O", 0.7675, 0.1636, 0.459], ["O", 0.7735, 0.7363, 0.6523], ["O", 0.6842, 0.7378, 0.728], ["O", 0.0367, 0.7861, 0.5207], ["P", 0.2359, 0.9647, 0.7948], ["O", 0.0874, 0.6642, 0.986], ["O", 0.8797, 0.7669, 0.7699], ["O", 0.0002, 0.2327, 0.6788], ["O", 0.5698, 0.6673, 0.9017], ["O", 0.1461, 0.109, 0.5345], ["O", 0.4194, 0.7239, 0.0062], ["O", 0.1109, 0.2925, 0.9233], ["Hf", 0.8584, 0.6724, 0.7171], ["Hf", 0.0586, 0.9021, 0.6693], ["O", 0.381, 0.8846, 0.4372], ["O", 0.5197, 0.162, 0.8529], ["Hf", 0.1407, 0.2405, 0.6377], ["O", 0.2344, 0.5107, 0.5411], ["O", 0.8606, 0.6997, 0.8562], ["P", 0.405, 0.3641, 0.6795], ["O", 0.1783, 0.0531, 0.6534], ["O", 0.1096, 0.1225, 0.9876], ["O", 0.8041, 0.7987, 0.5719], ["O", 0.0108, 0.2027, 0.5903], ["O", 0.5063, 0.2684, 0.6708], ["Hf", 0.3419, 0.9588, 0.6388], ["O", 0.8757, 0.5023, 0.7355], ["Hf", 0.5591, 0.4919, 0.9271], ["O", 0.0894, 0.8505, 0.8758], ["O", 0.2135, 0.5139, 0.944], ["O", 0.8803, 0.3643, 0.4357], ["Hf", 0.9942, 0.7993, 0.8243]]}, "structure_after_r2scan": {"lattice_angstrom": [[10.88, 0.0, 0.0], [0.0, 10.88, 0.0], [0.0, 0.0, 32.157]], "sites_fractional": [["Si", 0.0222, 0.0139, 0.4254], ["Si", 0.2274, 0.2201, 0.4208], ["Si", 0.9841, 0.476, 0.4231], ["Si", 0.2914, 0.7727, 0.4276], ["Si", 0.4693, 0.0007, 0.417], ["Si", 0.7945, 0.2573, 0.4216], ["Si", 0.5363, 0.4934, 0.4285], ["Si", 0.7456, 0.6967, 0.4342], ["Si", 0.1284, 0.3733, 0.3818], ["Si", 0.3583, 0.1243, 0.3735], ["Si", 0.1314, 0.8664, 0.3841], ["Si", 0.3881, 0.6162, 0.3857], ["Si", 0.6349, 0.3609, 0.3812], ["Si", 0.8894, 0.1172, 0.3774], ["Si", 0.6179, 0.8903, 0.3802], ["Si", 0.8752, 0.6168, 0.3823], ["Si", 0.0047, 0.2531, 0.3377], ["Si", 0.2399, 0.9904, 0.3366], ["Si", 0.9992, 0.7482, 0.341], ["Si", 0.2541, 0.5024, 0.3409], ["Si", 0.4991, 0.2487, 0.3384], ["Si", 0.7512, 0.0023, 0.3377], ["Si", 0.5015, 0.7482, 0.3402], ["Si", 0.7496, 0.4965, 0.3389], ["Si", 0.125, 0.125, 0.296], ["Si", 0.375, 0.375, 0.296], ["Si", 0.125, 0.625, 0.296], ["Si", 0.375, 0.875, 0.296], ["Si", 0.625, 0.125, 0.296], ["Si", 0.875, 0.375, 0.296], ["Si", 0.625, 0.625, 0.296], ["Si", 0.875, 0.875, 0.296], ["Si", 0.0, 0.0, 0.2537], ["Si", 0.25, 0.25, 0.2537], ["Si", 0.0, 0.5, 0.2537], ["Si", 0.25, 0.75, 0.2537], ["Si", 0.5, 0.0, 0.2537], ["Si", 0.75, 0.25, 0.2537], ["Si", 0.5, 0.5, 0.2537], ["Si", 0.75, 0.75, 0.2537], ["Si", 0.125, 0.375, 0.2115], ["Si", 0.375, 0.125, 0.2115], ["Si", 0.125, 0.875, 0.2115], ["Si", 0.375, 0.625, 0.2115], ["Si", 0.625, 0.375, 0.2115], ["Si", 0.875, 0.125, 0.2115], ["Si", 0.625, 0.875, 0.2115], ["Si", 0.875, 0.625, 0.2115], ["Si", 0.0, 0.25, 0.1692], ["Si", 0.25, 0.0, 0.1692], ["Si", 0.0, 0.75, 0.1692], ["Si", 0.25, 0.5, 0.1692], ["Si", 0.5, 0.25, 0.1692], ["Si", 0.75, 0.0, 0.1692], ["Si", 0.5, 0.75, 0.1692], ["Si", 0.75, 0.5, 0.1692], ["Si", 0.125, 0.125, 0.1269], ["Si", 0.375, 0.375, 0.1269], ["Si", 0.125, 0.625, 0.1269], ["Si", 0.375, 0.875, 0.1269], ["Si", 0.625, 0.125, 0.1269], ["Si", 0.875, 0.375, 0.1269], ["Si", 0.625, 0.625, 0.1269], ["Si", 0.875, 0.875, 0.1269], ["Si", 0.997, 0.0032, 0.0891], ["Si", 0.2467, 0.2577, 0.0814], ["Si", 0.9964, 0.4982, 0.0838], ["Si", 0.2472, 0.7528, 0.0866], ["Si", 0.4987, 0.0062, 0.0804], ["Si", 0.7493, 0.2501, 0.0856], ["Si", 0.4872, 0.5107, 0.0842], ["Si", 0.7476, 0.7513, 0.0852], ["Si", 0.1161, 0.3838, 0.0366], ["Si", 0.37, 0.1355, 0.0364], ["Si", 0.1235, 0.8844, 0.0491], ["Si", 0.3478, 0.6274, 0.0382], ["Si", 0.6201, 0.3818, 0.0488], ["Si", 0.8791, 0.1221, 0.0463], ["Si", 0.6452, 0.8874, 0.0405], ["Si", 0.8654, 0.62, 0.0433], ["Si", 0.0075, 0.2287, 0.0012], ["Si", 0.212, 0.0218, 0.0016], ["Si", 0.9947, 0.7587, 0.0113], ["Si", 0.1894, 0.5509, 0.9923], ["Si", 0.5038, 0.2761, 0.0006], ["Si", 0.8084, 0.9728, 0.9978], ["Si", 0.5543, 0.7585, 0.9932], ["Si", 0.7184, 0.5121, 0.0015], ["P", 0.1914, 0.5294, 0.5816], ["O", 0.1707, 0.4173, 0.6089], ["P", 0.9248, 0.5797, 0.8361], ["O", 0.3698, 0.98, 0.7742], ["O", 0.3158, 0.267, 0.457], ["O", 0.7585, 0.0052, 0.5168], ["P", 0.2363, 0.5807, 0.7389], ["P", 0.3912, 0.515, 0.8387], ["O", 0.4286, 0.4592, 0.8815], ["O", 0.6036, 0.196, 0.9751], ["O", 0.9096, 0.978, 0.8091], ["O", 0.0428, 0.6316, 0.8124], ["O", 0.4563, 0.4924, 0.648], ["O", 0.9118, 0.3099, 0.8103], ["O", 0.4489, 0.4186, 0.7204], ["Hf", 0.2338, 0.9271, 0.901], ["O", 0.1948, 0.3061, 0.8574], ["O", 0.8077, 0.7195, 0.4787], ["O", 0.8793, 0.1895, 0.5348], ["O", 0.7502, 0.1702, 0.877], ["O", 0.9034, 0.8576, 0.9871], ["Hf", 0.5317, 0.3387, 0.7702], ["O", 0.2517, 0.5936, 0.6921], ["O", 0.6525, 0.3194, 0.8232], ["O", 0.5484, 0.8365, 0.9494], ["O", 0.4732, 0.6205, 0.8254], ["O", 0.0298, 0.1492, 0.8712], ["Hf", 0.1253, 0.6298, 0.5075], ["O", 0.6292, 0.6051, 0.4401], ["P", 0.5043, 0.7871, 0.9054], ["O", 0.7017, 0.9796, 0.718], ["Hf", 0.9856, 0.1459, 0.8085], ["O", 0.7818, 0.043, 0.9549], ["O", 0.9059, 0.2698, 0.9674], ["O", 0.8155, 0.171, 0.6809], ["P", 0.8268, 0.8386, 0.6154], ["O", 0.5249, 0.0983, 0.4507], ["O", 0.9402, 0.1729, 0.7466], ["P", 0.7621, 0.143, 0.5113], ["O", 0.5145, 0.4062, 0.4682], ["O", 0.2574, 0.5534, 0.847], ["O", 0.0704, 0.5939, 0.5699], ["O", 0.2676, 0.8291, 0.6579], ["Hf", 0.538, 0.6672, 0.7623], ["O", 0.5164, 0.0159, 0.6714], ["O", 0.7199, 0.436, 0.9571], ["O", 0.3975, 0.4097, 0.8069], ["O", 0.0361, 0.7576, 0.6927], ["O", 0.2775, 0.6216, 0.6032], ["O", 0.1224, 0.1219, 0.4371], ["O", 0.6175, 0.6208, 0.9856], ["O", 0.2491, 0.7095, 0.4699], ["O", 0.6363, 0.5155, 0.7716], ["O", 0.3688, 0.1258, 0.5222], ["Hf", 0.8787, 0.8513, 0.5115], ["O", 0.2318, 0.1162, 0.9046], ["O", 0.313, 0.9701, 0.8438], ["O", 0.1692, 0.8669, 0.7913], ["O", 0.1692, 0.094, 0.7963], ["P", 0.2723, 0.097, 0.5552], ["O", 0.9617, 0.8841, 0.6186], ["O", 0.5852, 0.8254, 0.7905], ["Hf", 0.4743, 0.2323, 0.4872], ["O", 0.5533, 0.8768, 0.8732], ["P", 0.142, 0.2145, 0.89], ["P", 0.9419, 0.1519, 0.6997], ["O", 0.284, 0.1987, 0.5877], ["O", 0.6725, 0.0383, 0.8022], ["O", 0.0361, 0.5352, 0.4653], ["Hf", 0.8062, 0.417, 0.7759], ["O", 0.3198, 0.3108, 0.6685], ["O", 0.3641, 0.7891, 0.9045], ["O", 0.3114, 0.9744, 0.5751], ["O", 0.6973, 0.8297, 0.4183], ["O", 0.5126, 0.1716, 0.75], ["O", 0.6146, 0.3211, 0.8999], ["O", 0.2437, 0.9353, 0.9629], ["O", 0.7304, 0.9351, 0.6272], ["O", 0.9865, 0.5193, 0.8773], ["O", 0.4886, 0.8122, 0.6289], ["O", 0.6432, 0.2079, 0.5231], ["O", 0.95, 0.9578, 0.4638], ["Hf", 0.6334, 0.1557, 0.7038], ["O", 0.7017, 0.3048, 0.7406], ["Hf", 0.7517, 0.2186, 0.9402], ["O", 0.9848, 0.0174, 0.6941], ["O", 0.4963, 0.7196, 0.7013], ["Hf", 0.3825, 0.6699, 0.6521], ["Hf", 0.5143, 0.9811, 0.8205], ["O", 0.4532, 0.3906, 0.9712], ["P", 0.0309, 0.2276, 0.5468], ["O", 0.3453, 0.6424, 0.7601], ["Hf", 0.155, 0.4661, 0.8907], ["Hf", 0.6241, 0.8514, 0.6755], ["P", 0.634, 0.2349, 0.8606], ["Hf", 0.7525, 0.9025, 0.7714], ["O", 0.7788, 0.1751, 0.464], ["O", 0.7988, 0.7405, 0.6508], ["O", 0.7055, 0.7473, 0.7271], ["O", 0.0391, 0.7832, 0.5181], ["P", 0.2503, 0.9787, 0.7993], ["O", 0.0876, 0.6635, 0.9865], ["O", 0.9052, 0.7886, 0.765], ["O", 0.0375, 0.2387, 0.6802], ["O", 0.5553, 0.6564, 0.9051], ["O", 0.1395, 0.0931, 0.5371], ["O", 0.4146, 0.7246, 0.0057], ["O", 0.1103, 0.3064, 0.9249], ["Hf", 0.8823, 0.6873, 0.7142], ["Hf", 0.0897, 0.9005, 0.6624], ["O", 0.3843, 0.889, 0.4367], ["O", 0.5233, 0.1509, 0.8544], ["Hf", 0.1723, 0.2463, 0.6372], ["O", 0.2461, 0.5052, 0.5376], ["O", 0.8678, 0.7073, 0.8504], ["P", 0.4436, 0.3761, 0.6744], ["O", 0.211, 0.0581, 0.6516], ["O", 0.1069, 0.1227, 0.9878], ["O", 0.8133, 0.7959, 0.5705], ["O", 0.0272, 0.2092, 0.5939], ["O", 0.5464, 0.2832, 0.6657], ["Hf", 0.3716, 0.9647, 0.6358], ["O", 0.8902, 0.5195, 0.7346], ["Hf", 0.547, 0.4777, 0.9278], ["O", 0.09, 0.8612, 0.8763], ["O", 0.2277, 0.5233, 0.9448], ["O", 0.8821, 0.3707, 0.4356], ["Hf", 0.0066, 0.8142, 0.8221]]}, "definitions": "The barrier for holes is the channel's valence edge less the insulator's, and that for electrons is the insulator's conduction edge less the channel's. By our own rule, the glass's valence edge passes over one filled level for every 20 anions, which in oxides usually puts it 0.2 to 0.7 eV under the highest, and with nitrogen can put it further. Its conduction edge passes over up to as many empty levels that are spread over fewer than ten atoms.", "run_times": ["r²SCAN and HSE06 on the channel's crystal in our DFT code (8 atoms): 26 s on 16 vCPUs (Intel Xeon).", "melt, quench and vibrations of the glass with PET-MAD, 6 runs (96 atoms): 1,953 to 2,842 s each on 4 vCPUs (AMD EPYC).", "r²SCAN relaxation of the glass in our DFT code, 6 runs (96 atoms): 174 to 412 s each on 16 vCPUs (AMD EPYC, Intel Xeon).", "levels of the glass in our DFT code, once with HSE06 and twice with dielectric-dependent PBE0, 6 runs (96 atoms): 383 to 641 s each on 16 vCPUs (AMD EPYC, Intel Xeon).", "melt and quench of the insulator on the channel with PET-MAD, 10 runs (216 atoms): 699 to 1,502 s each on 16 vCPUs (AMD EPYC, Intel Xeon).", "r²SCAN relaxation of the stack in our DFT code, 10 runs (216 atoms): 139 to 702 s each on 16 vCPUs (AMD EPYC, Intel Xeon)."]}